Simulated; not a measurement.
{"formula": "Ti2N", "space_group": "P4_2/mnm", "property": "pair of antisites", "of": {"defect": "N and Ti on each other's sites", "ends_as": "another defect, in which an exchanged atom lies far from the site that it was given", "charge": 0}, "method": {"name": "r²SCAN supercell, relaxed in a fixed cell", "program": "dft", "known_error": "It wasn't checked against measurement; in seven tests a larger cell changed it by up to 0.34 eV, and may change it by more where the two atoms aren't neighbours or leave their sites."}, "notes": ["Two nearby atoms of unlike elements, from among N and Ti, were exchanged in a supercell of 72 atoms that repeats every 9.9 Å, and all atoms were relaxed in the fixed cell."], "caution": "Some of these results are doubtful; see the notes after them.", "values": {"energy_to_exchange_two_nearby_atoms_eV": 13.59}, "structure": {"cell": {"a": 4.936, "c": 3.022}, "sites": [["Ti", "4f", 0.2968, 0.2968, 0], ["N", "2a", 0, 0, 0]], "relaxed_in": "r²SCAN", "starting_structure": "a measured one from the Crystallography Open Database"}, "ground_state": {"method": "r²SCAN", "program": "dft", "energy_above_hull_meV_per_atom": 0, "magnetic_order": "none"}, "notes_on_the_results": {"notes": ["The cheapest pair that stays exchanged is N–Ti (3.77 Å), whose exchange takes 13.59 eV.", "The exchanged Ti ends 1.1 Å and the exchanged N ends 1.1 Å from the site that it was given, so the energy is that of what the swap turns into, and not of a plain pair of antisites. The distances that shorten by 0.4 Å or more, to under 3.6 Å, are 1 Ti–Ti from 3.77 to 2.76 Å, 4 N–Ti from 2.93 to 2.21 Å, 1 Ti–Ti from 3.55 to 3.06 Å, 1 N–N from 2.07 to 1.36 Å, 2 Ti–Ti from 4.33 to 3.23 Å, 1 N–Ti from 3.77 to 3.03 Å and 9 more, which may include new bonds. Besides, 2 Ti and 1 N move by 0.7 to 1.1 Å.", "A learned potential (PET-OMat) gave DFT its first guesses. It finds the crystal itself ready to distort, which may be its own error, so it didn't look for other minima, and one may be lower. Also relaxed: N–Ti (3.66 Å), 0.07 eV higher. N–Ti (2.07 Å) doesn't count, since on relaxing one of the two atoms goes back to its own site. The relaxation kept any symmetry that the pair has, which may be all that stops its atoms from going back."]}, "run_times": {"this_property": ["The learned potential PET-OMat, relaxations of a supercell with an antisite pair, 2 runs (72 atoms): 37 s (1 defect position) and 53 s (2 defect positions) on 16 vCPUs (Intel Xeon).", "r²SCAN relaxation in a fixed cell, 4 runs (72 atoms, 16 k-points): from 3.4 min (7 steps) to 19 min (15 steps) on 16 vCPUs, summing to 40 min.", "r²SCAN single point, 8 runs (72 atoms): from 2.1 min (16 k-points, spin-polarised) to 13 min (200 k-points) on 16 vCPUs, summing to 50 min.", "r²SCAN single point, 2 runs (6 atoms): 1 s (192 k-points) and 24 s (2,400 k-points) on 4 vCPUs.", "Together these used 24 vCPU-hours.", "Its runs, timed or not, include those on the perfect crystal."]}}